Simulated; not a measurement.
{"formula": "SrCrIn5", "space_group": "P4/mmm", "property": "plasma frequency and Fermi velocity", "method": {"name": "r²SCAN", "program": "The DFT code and BoltzTraP2 26.3.1", "known_error": "In our tests on 28 metals, its plasma frequencies missed the measured ones by 13% in the median and were mostly too high, most of all in the magnets Fe and FeSn, at 1.7 and 2.6 times the measured."}, "notes": ["BoltzTraP2 interpolated the bands from 288 irreducible k-points. The sums over the Fermi surface are at 300 K, without spin–orbit coupling. The plasma frequency is Drude's, unscreened. All electrons are taken to have one mean free path λ, which isn't calculated. Correlations that make electrons heavier are left out.", "These are the figures of the magnetic order that is given, and can change much with that order.", "The remaining notes are on the crystal's structure and ground state.", "r²SCAN puts the magnetic metals Cr, Fe and Co too low in energy beside many of their compounds, so one that has been made can seem unstable, most of all where that element is among its competing phases.", "r²SCAN can give a metal moments that are too large, or that the real one lacks, and can choose the wrong order."], "values": {"plasma_frequency_eV": 4.82, "rms_fermi_velocity_1e5_m_per_s": 7.61, "resistivity_times_mean_free_path_1e-16_ohm_m2": 17.4, "lowest_plasma_frequency_eV": 4.64, "highest_plasma_frequency_eV": 5.15, "resistivity_times_mean_free_path_along_best_axis_1e-16_ohm_m2": 16.0, "resistivity_times_mean_free_path_along_worst_axis_1e-16_ohm_m2": 18.3, "spin_polarisation_of_current_percent": -2}, "structure": {"cell": {"a": 4.842, "c": 7.731}, "sites": [["Sr", "1a", 0, 0, 0], ["Cr", "1b", 0, 0, 0.5], ["In", "1c", 0.5, 0.5, 0], ["In", "4i", 0, 0.5, 0.3028]], "relaxed_in": "r²SCAN", "starting_structure": "a guess, made by putting other elements into a known structure and scaling its cell"}, "ground_state": {"method": "r²SCAN", "program": "dft", "energy_above_hull_meV_per_atom": 81, "magnetic_order": "ferromagnetic"}, "notes_on_the_results": {"notes": ["The plasma frequency is 4.64 eV in the ab plane and 5.15 along c, with a root mean square of 4.82.", "The resistivity times λ is 18.3 × 10⁻¹⁶ Ω m² in the ab plane and 16.0 along c, with a harmonic mean of 17.4.", "The mean plasma frequency is 3.38 eV for the majority spin and 3.43 eV for the minority spin, which add in squares. In these sums the two spins have 0.19 and 0.21 states per eV and atom, with root-mean-square velocities of 7.76 and 7.48 × 10⁵ m/s. With one relaxation time, the current's spin polarisation is 2%, in favour of the minority spin."]}, "run_times": {"this_property": ["r²SCAN single point with band energies, 5 runs (7 atoms, 512 k-points, spin-polarised): from 12 s (bands at 50 k-points) to 24 s (bands at 320 k-points) on 16 vCPUs (AMD EPYC), summing to 92 s.", "BoltzTraP2, band interpolation and Boltzmann transport, 3 runs (7 atoms, 10 bands): from 15 s (50 irreducible k-points) to 16 s (288 irreducible k-points) on 4 vCPUs (AMD EPYC), summing to 47 s.", "Together these used 28 vCPU-minutes."]}}